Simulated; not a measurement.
{"formula": "Ag3Ge5P6", "space_group": "I-43m", "property": "Raman spectrum", "method": {"name": "harmonic modes at Γ, from force constants, Born charges and Raman tensors by perturbation theory in r²SCAN, with Placzek's formula for a powder's areas at 532 nm and 300 K, off resonance", "program": "The DFT code, with our own scripts for the modes, their symmetries and their areas", "known_error": "In our tests on 40 insulators, half of 110 measured Raman lines were met within 1.4%, and nine in ten within 7%; the line of largest area was the one that is measured strongest in 8 of 10 crystals (whose spectra we took from memory), and no efficiency was set against a measured one."}, "notes": ["Strongest means of largest area. Widths aren't calculated, and a narrow line may stand taller.", "Only a few kinds of bond are examined in naming a mode's motion, so it may also stretch others.", "Polar modes are given at their transverse frequencies, with only the Raman area that is scattered within about 15 cm⁻¹ of those. Their longitudinal and oblique waves scatter at other frequencies, and are left out of the lines, the total and the shares.", "Stability away from Γ wasn't calculated."], "caution": "Some of these results are doubtful; see the notes after them.", "values": {"lines_allowed_by_symmetry": 22, "strongest_line_cm-1": 123, "strongest_line_percent_of_area": 34, "strongest_line_efficiency_1e-9_per_cm_per_sr": 14000, "total_efficiency_1e-9_per_cm_per_sr": 40000, "lines": [{"frequency_cm-1": 56, "symmetry": "T2", "area_percent_of_strongest": 21, "kinetic_energy_and_motion": "Ag 59%, Ge 30%"}, {"frequency_cm-1": 76, "symmetry": "E", "area_percent_of_strongest": "<1", "kinetic_energy_and_motion": "Ag 86%"}, {"frequency_cm-1": 99, "symmetry": "T2", "area_percent_of_strongest": 1, "kinetic_energy_and_motion": "Ag 76%, Ge 16%"}, {"frequency_cm-1": 115, "symmetry": "T2", "area_percent_of_strongest": 5, "kinetic_energy_and_motion": "Ag 49%, Ge 39%"}, {"frequency_cm-1": 123, "symmetry": "A1", "area_percent_of_strongest": 100, "kinetic_energy_and_motion": "Ge 59%, Ag 26%"}, {"frequency_cm-1": 126, "symmetry": "T2", "area_percent_of_strongest": "<1", "kinetic_energy_and_motion": "Ge 55%, Ag 29%, P 16%"}, {"frequency_cm-1": 127, "symmetry": "E", "area_percent_of_strongest": "<1", "kinetic_energy_and_motion": "Ge 86%"}, {"frequency_cm-1": 128, "symmetry": "T2", "area_percent_of_strongest": 4, "kinetic_energy_and_motion": "Ge 59%, Ag 29%"}, {"frequency_cm-1": 157, "symmetry": "A1", "area_percent_of_strongest": 11, "kinetic_energy_and_motion": "Ag 72%, Ge 25%"}, {"frequency_cm-1": 158, "symmetry": "E", "area_percent_of_strongest": 6, "kinetic_energy_and_motion": "Ge 70%, P 20%"}, {"frequency_cm-1": 172, "symmetry": "T2", "area_percent_of_strongest": 17, "kinetic_energy_and_motion": "Ge 74%, P 19%"}, {"frequency_cm-1": 190, "symmetry": "T2", "area_percent_of_strongest": 23, "kinetic_energy_and_motion": "Ge 71%, P 20%"}, {"frequency_cm-1": 297, "symmetry": "T2", "area_percent_of_strongest": 36, "kinetic_energy_and_motion": "P 86%; stretches Ge–P"}, {"frequency_cm-1": 309, "symmetry": "T2", "area_percent_of_strongest": 10, "kinetic_energy_and_motion": "P 78%, Ge 22%; stretches Ge–P"}, {"frequency_cm-1": 313, "symmetry": "A1", "area_percent_of_strongest": 37, "kinetic_energy_and_motion": "P 98%"}, {"frequency_cm-1": 326, "symmetry": "E", "area_percent_of_strongest": 5, "kinetic_energy_and_motion": "P 87%; stretches Ge–P"}, {"frequency_cm-1": 345, "symmetry": "E", "area_percent_of_strongest": 3, "kinetic_energy_and_motion": "P 84%, Ge 15%; stretches Ge–P"}, {"frequency_cm-1": 357, "symmetry": "A1", "area_percent_of_strongest": 14, "kinetic_energy_and_motion": "P 85%; stretches Ge–P"}, {"frequency_cm-1": 360, "symmetry": "T2", "area_percent_of_strongest": 2, "kinetic_energy_and_motion": "P 65%, Ge 34%; stretches Ge–P"}, {"frequency_cm-1": 364, "symmetry": "E", "area_percent_of_strongest": "<1", "kinetic_energy_and_motion": "P 92%; stretches Ge–P"}, {"frequency_cm-1": 371, "symmetry": "T2", "area_percent_of_strongest": "<1", "kinetic_energy_and_motion": "P 75%, Ge 25%; stretches Ge–P"}, {"frequency_cm-1": 387, "symmetry": "T2", "area_percent_of_strongest": 3, "kinetic_energy_and_motion": "P 78%, Ge 22%; stretches Ge–P"}], "optical_modes_by_where_symmetry_allows_them": {"Raman": "4A1 + 6E", "Raman and infrared": "12T2", "neither Raman nor infrared": "2A2 + 9T1"}, "mean_electronic_permittivity": 15.73}, "structure": {"cell": {"a": 10.358}, "sites": [["Ag", "12e", 0.1951, 0, 0], ["Ge", "8c", 0.2123, 0.2123, 0.2123], ["Ge", "12d", 0.25, 0.5, 0], ["P", "24g", 0.1284, 0.1284, 0.6391]], "relaxed_in": "r²SCAN", "starting_structure": "a measured one from the Crystallography Open Database"}, "ground_state": {"method": "r²SCAN", "program": "dft", "energy_above_hull_meV_per_atom": 0, "magnetic_order": "none"}, "notes_on_the_results": {"notes": ["In the vibration at 123 cm⁻¹, with the largest move of an atom taken as 0.1 Å, the first-order changes of length include 0.00 to +0.02 Å for Ge–P (2.33 to 2.45 Å long, and changing most at 2.45) and +0.06 Å for Ag–Ag (2.86 Å long).", "For the three strongest lines, the sites with at least 15% of the kinetic energy are: Ge1 (59%) and Ag (26%) in the A1 line at 123 cm⁻¹; P (98%) in the A1 line at 313 cm⁻¹; P (86%) in the T2 line at 297 cm⁻¹. An element's sites are numbered in the structure's order.", "With a least direct gap of only 0.73 eV in r²SCAN, the Raman strengths are rough, and in our test a gap of 1.2 eV gave ZnO the wrong strongest line. They grow fast as a gap narrows, so any error in the gap shows in them, and a laser of 2.33 eV that is near the real gap, or above it, gives other strengths, by resonance.", "The lowest frequency is too near zero to tell whether the crystal would distort, since for such a vibration a real one under 20 cm⁻¹ can't be told from an imaginary one.", "The remaining notes are on the crystal's structure and ground state.", "At its size, the gap in r²SCAN is typically 20 to 40% too narrow, by our tests, and can be under half the real one."]}, "run_times": {"this_property": ["r²SCAN DFPT Γ-point phonons, permittivity and Born charges with their ground state (28 atoms, 5×5×5 k-mesh, further k-points of its own for the field's response): 9.4 min on 16 vCPUs (AMD EPYC).", "r²SCAN DFPT Raman tensors and χ⁽²⁾ with their ground state (28 atoms, 3×3×3 k-mesh, 5×5×5 k-mesh for the density and further k-points of its own for the field's response): 16 min on 16 vCPUs (AMD EPYC).", "Together these used 6.9 vCPU-hours."]}}